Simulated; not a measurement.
{"formula": "AgBiNiF6", "space_group": "P-31c", "property": "dielectric response", "method": {"name": "r²SCAN+U (U = 2.4 eV on Ni) finite displacements for the vibrations and the Born charges, by forces and Berry phases, and HSE06 perturbation theory for the electronic permittivity, at 0 K, in its magnetic order", "program": "dft", "known_error": "In our tests of this method on magnetic insulators in which HSE06 gave a value, most of them with a U, the electronic permittivity was typically 5% from the measured one (12 crystals, whose mean errors reached 10%), and the static one typically 7% (15, many measured at room temperature, whose mean errors reached 21%)."}, "notes": ["Perturbation theory here doesn't take r²SCAN with spin, so the electronic permittivity is HSE06's, on the same structure.", "The indices and the reflectance, at normal incidence, hold well below the gap and above the vibrations, and the polarisability is by Clausius and Mossotti's relation. A single permittivity is a mean over directions, and the single index and the reflectance follow from the mean electronic permittivity. The principal indices are listed lowest first, and the birefringence is their spread.", "Tensors have x along a and y in the plane of a and b, and a Born tensor is that of the atom at its site's listed position, with a row for each direction of the field.", "The listed frequencies are harmonic, at Γ and transverse, with each degenerate set given once, and a negative one is imaginary. Stability away from Γ wasn't calculated.", "The values leave out spin–orbit coupling.", "The remaining notes are on the crystal's structure and ground state.", "In our tests on five chlorides and bromides, the gap in r²SCAN with a U was up to 1.5 eV too narrow. We have tested no fluoride, whose gap may be several eV too narrow.", "With spin–orbit coupling a gap in r²SCAN+U is usually too narrow, so it needn't be nearer the real one than the gap without.", "r²SCAN+U can choose the wrong magnetic order, or give one to a crystal that really has none."], "caution": "The crystal's structure or ground state is in some doubt; see the notes after the results.", "structure": {"cell": {"a": 5.795, "c": 9.372}, "sites": [["Ag", "2b", 0, 0, 0], ["Bi", "2c", "1/3", "2/3", 0.25], ["Ni", "2d", "2/3", "1/3", 0.25], ["F", "12i", 0.0341, 0.381, 0.634]], "relaxed_in": "r²SCAN+U (U = 2.4 eV on Ni)", "starting_structure": "a calculated one from the Alexandria database"}, "values": {"static_permittivity": null, "electronic_permittivity": 2.65, "ionic_permittivity": null, "refractive_index": 1.63, "principal_refractive_indices": [1.562, 1.662, 1.662], "birefringence": 0.099, "reflectance_below_the_gap": 0.057, "electronic_polarisability_Å3_per_formula_unit": 11.6, "static_permittivity_tensor": null, "electronic_permittivity_tensor": [[2.76, 0, 0], [0, 2.76, 0], [0, 0, 2.44]], "born_charges_e": [{"site": "Ag", "mean": 1.43, "tensor": [[1.46, 0.13, 0], [-0.13, 1.46, 0], [0, 0, 1.36]]}, {"site": "Bi", "mean": 4.04, "tensor": [[4.54, 0, 0], [0, 4.54, 0], [0, 0, 3.04]]}, {"site": "Ni", "mean": 2.09, "tensor": [[2.39, 0, 0], [0, 2.39, 0], [0, 0, 1.5]]}, {"site": "F", "mean": -1.26, "tensor": [[-1.79, -0.28, 0.42], [-0.2, -1.0, -0.28], [0.51, -0.25, -0.98]]}], "infrared_active_frequencies_cm-1": [-71, 66, 70, 91, 102, 154, 155, 201, 241, 270, 307, 330, 345, 376], "permittivity_that_each_adds": null, "other_optical_frequencies_cm-1": [-47, 41, 65, 80, 130, 166, 168, 175, 203, 214, 232, 284, 284, 326, 366, 403, 409, 418, 422, 426], "highest_polar_longitudinal_frequency_cm-1": 454}, "ground_state": {"method": "r²SCAN+U", "program": "dft", "energy_above_hull_meV_per_atom": 99, "magnetic_order": "antiferromagnetic", "kind_of_order_is_decided_in_this_method": false}, "notes_on_the_results": {"notes": ["The static permittivity is too unsure to count as a result. A vibration at Γ is imaginary, at 71i cm⁻¹, so in r²SCAN+U the crystal would distort, unless zero-point motion or heat holds it. The ions' response holds only at a minimum. Moving the atoms along the vibration at 71i cm⁻¹ would lower the space group to P31c. From the electrons and the real vibrations alone, the static permittivity would be 9.16 in the plane of a and b and 5.22 along c, with a mean of 7.84. That leaves out a polar vibration that came out imaginary or at zero, so a real crystal's value may be far higher for a field along that vibration's dipole.", "The lowest optical vibration's kinetic energy is 73% F and 14% Bi, and the highest one's 100% F.", "The structure's symmetry forbids piezoelectricity.", "For comparison, the crystal was relaxed again and calculated wholly in PBEsol, with a U of 6.2 eV on Ni. Its volume there is 1.0% larger. Its gap on the k-mesh is then 2.81 eV. That gives a mean electronic permittivity of 3.01 and no firm static one, with the lowest vibration at 50i cm⁻¹. That relaxation, and any run in PBEsol with phonons or Berry phases, count in this record's times, but not in its values.", "The remaining notes are on the crystal's structure and ground state.", "The magnetic order is undecided, since the lowest states are too close to rank with confidence.", "The gap depends on the order: in r²SCAN+U and on the same k-points, another state, with a net moment of 2.0 μB per formula unit, has a gap that is 0.06 eV narrower."]}, "run_times": {"this_property": ["r²SCAN+U finite-difference Γ-point phonons with their ground state (18 atoms, 48 k-points, spin-polarised): 5.0 min on 16 vCPUs (Intel Xeon).", "r²SCAN+U single point with Berry-phase polarisation (18 atoms, 48 k-points, spin-polarised): 27 s on 4 vCPUs (Intel Xeon).", "r²SCAN+U single point with Berry-phase polarisation, 9 runs (18 atoms, 48 k-points, spin-polarised): 11 to 55 s each on 16 vCPUs, summing to 4.0 min.", "HSE06 single point (18 atoms, 12 k-points, spin-polarised): 52 s on 16 vCPUs (Intel Xeon).", "HSE06 DFPT permittivity and Born charges with their ground state (18 atoms, 12 k-points, further k-points of its own for the field's response, spin-polarised): 6.2 min on 16 vCPUs (Intel Xeon).", "PBEsol+U single point, 2 runs (18 atoms, spin-polarised): 17 s (48 k-points) and 53 s (196 k-points) on 4 vCPUs (Intel Xeon).", "PBEsol+U relaxation (18 atoms, 48 k-points, spin-polarised, 7 steps): 16 s on 16 vCPUs (Intel Xeon).", "PBEsol+U single point with band energies, 3 runs (18 atoms, 196 k-points, spin-polarised): from 15 s (bands at 6 k-points) to 43 s (bands at 51 k-points) on 16 vCPUs, summing to 76 s.", "PBEsol+U DFPT Γ-point phonons, permittivity and Born charges with their ground state (18 atoms, 75 k-points, further k-points of its own for the field's response, spin-polarised): 88 s on 16 vCPUs (AMD EPYC).", "Together these used 5.2 vCPU-hours."]}}